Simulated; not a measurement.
{"formula": "YCo3Ga2", "space_group": "P6/mmm", "property": "Bader charges", "method": {"name": "r²SCAN, with Bader's analysis of the density", "program": "our DFT code", "known_error": "In our tests on over 100 crystals, our DFT code's and VASP's mean charges of an element differed by 0.01 e in the median, and by about 0.3 e at most, in perchlorates, where our DFT code's match a calculation with all the electrons."}, "notes": ["Sites are numbered by element in the order of the structure's list, and are given only where an element's atoms differ by 0.05 e or more.", "A Bader charge is not an oxidation state: in a salt it's usually smaller, and in an alloy it also counts how the atoms share the space.", "Our own script averages the atoms' charges, and gives any maximum of the density on a bond between two like atoms of a non-metal or metalloid to those atoms.", "Electrons between the atoms, as in an electride, count as an atom's unless the density has a maximum there.", "The remaining notes are on the crystal's structure and ground state.", "A real form can lie above another if it is made at high pressure or temperature. DFT can also misrank two forms, as r²SCAN puts rutile above anatase, and hcp Co above bcc.", "r²SCAN puts the magnetic metals Cr, Fe and Co too low in energy beside many of their compounds, so one that has been made can seem unstable, most of all where that element is among its competing phases.", "r²SCAN can give a metal moments that are too large, or that the real one lacks, and can choose the wrong order."], "structure": {"cell": {"a": 8.781, "c": 3.992}, "sites": [["Y", "1a", 0, 0, 0], ["Y", "2d", "1/3", "2/3", 0.5], ["Co", "3f", 0.5, 0, 0], ["Co", "6l", 0.1856, 0.3712, 0], ["Ga", "6k", 0.3073, 0, 0.5]], "relaxed_in": "r²SCAN", "starting_structure": "a measured one from the Crystallography Open Database"}, "values": {"mean_charges_e": {"Y": 1.67, "Co": -0.45, "Ga": -0.16}, "charges_of_unlike_sites_e": {"Y1": 1.6, "Y2": 1.7, "Co1": -0.26, "Co2": -0.54}, "mean_basin_volumes_Å3": {"Y": 14.8, "Co": 14.3, "Ga": 15.5}}, "ground_state": {"method": "r²SCAN", "program": "our DFT code", "energy_above_hull_meV_per_atom": 76, "magnetic_order": "antiferromagnetic"}, "notes_on_the_results": {"notes": ["The remaining notes are on the crystal's structure and ground state.", "Another structure of this formula, one built by analogy with a form of TbCo₃Ga₂, in space group P-62m, lies 21 meV per atom below the crystal."]}, "run_times": {"this_property": ["Our DFT code, r²SCAN single point with Bader charges (36 atoms, 252 k-points, spin-polarised): 1.7 min on 16 vCPUs (AMD EPYC)."]}}